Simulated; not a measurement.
{"formula": "Mg2PdZn", "space_group": "Cmcm", "property": "optical response and colour of a metal", "method": {"name": "r²SCAN", "program": "dft", "known_error": "In our tests on 21 metals, its reflectance near 633 nm missed the measured one by 4 percentage points in the median, but by 19 to 28 in copper, TiN and AuAl₂, and in an earlier test by 38 in VN."}, "notes": ["The spectrum is that of independent particles, without local fields or spin–orbit coupling. The free electrons' damping isn't calculated, but taken as 0.1 eV. The transitions between bands are smeared by 0.1 eV, and their lifetimes, which would smooth peaks and dips, are left out.", "A reflectance is a flat surface's at normal incidence, and the colour is that of its mirror reflection in daylight. They and ε are means over polarisations. The film is free-standing and has that mean ε, and the sunlight is AM1.5G. The sphere is far smaller than the wavelength, and a value for a range is a mean over photon energy.", "The lowest plasmon is taken as the first energy at which ε₁ rises through zero with an ε₂ under 2, or under 5 if that zero is sharp. The strongest peak of energy loss can lie far higher. Over 8 eV ε₁ often grazes zero, so the plasmon can be many eV wide, and another zero could have counted. Its energy hasn't been tested against measurement."], "caution": "The crystal's structure or ground state is in some doubt; see the notes after the results.", "values": {"unscreened_plasma_energy_of_free_electrons_eV": 6.07, "least_unscreened_plasma_energy_over_polarisations_eV": 5.9, "polarisation_of_plasmon_and_onset": "none, as they are those of the mean ε", "lowest_plasmon_eV": 11.79, "interband_onset_eV": null, "reflectance_percent": {"450 nm": 67, "550 nm": 70, "633 nm": 72, "650 nm": 73}, "permittivity_at_633_nm": {"ε1": -15, "ε2": 15}, "interband_ε2": {"0.5 eV": 79, "0.75 eV": 41, "1 eV": 28, "1.25 eV": 26, "1.5 eV": 27, "2 eV": 14, "3 eV": 7.4, "5 eV": 3.4}, "plasmonic_quality_−ε1/ε2_at_633_nm": 0.98, "colour_CIELAB": {"L*": 87, "a*": 0, "b*": 3, "C*": 3}, "sunlight_absorbed_by_an_opaque_piece_percent": 26, "daylight_through_a_10_nm_film_percent": 27, "width_of_hyperbolic_range_eV": 0.0, "absorption_of_a_small_sphere_in_water_um2_per_um3": {"400 to 700 nm": 19, "700 to 1350 nm": 3.5}, "mean_interband_ε2_from_800_to_2500_nm": 36}, "structure": {"cell": {"a": 8.066, "b": 6.798, "c": 4.97}, "sites": [["Mg", "8g", 0.1848, 0.3469, 0.25], ["Pd", "4c", 0, 0.6708, 0.25], ["Zn", "4a", 0, 0, 0]], "relaxed_in": "r²SCAN", "starting_structure": "a guess, made by putting other elements into another crystal's structure, and relaxing or resizing it with learned potentials"}, "ground_state": {"method": "r²SCAN", "program": "dft", "energy_above_hull_meV_per_atom": 0, "magnetic_order": "none"}, "notes_on_the_results": {"notes": ["The free electrons' plasma energy is 6.07 eV (5.9 along a, 6.2 along b and 6.1 along c). With the transitions between bands, the lowest plasmon lies at 11.79 eV, where the mean ε₁ rises through zero and ε₂, with the free electrons' part, is 1.0.", "The mean ε₂ of the transitions between bands is already over 1 at 0.3 eV, the lowest energy that is looked at, so no onset is given. A clear window, in which it stays under 1 just above the plasmon, is looked for only where the plasmon lies under 5 eV.", "The absorption of a small sphere of it in water has no strong, clear peak between 0.5 and 5 eV, but rises to 148 μm² per μm³ by 5 eV. The sphere's plasmon needs ε₁ near −3.5 and a small ε₂.", "The remaining notes are on the crystal's structure and ground state.", "Learned potentials relaxed some other structures of this formula and put them higher, and DFT didn't calculate them, so one may still be lower."]}, "run_times": {"this_property": ["r²SCAN single point with independent-particle optics (8 atoms, 448 k-points, 51 empty bands): 25 min on 4 vCPUs (AMD EPYC)."]}}